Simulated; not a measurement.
{"formula": "Ba2Y2O5", "space_group": "C2/m", "property": "quasiparticle band gap", "method": {"name": "G₀W₀ from r²SCAN, without phonons or spin–orbit coupling, but for the values that name the coupling", "program": "dft", "known_error": "In our tests on 25 oxides such as SnO₂, CaO and LaAlO₃, G₀W₀ from r²SCAN missed 12 measured band gaps by 0.4 eV on average, either way, and lay 0.3 above 13 edges of absorption."}, "notes": ["For the gap with spin–orbit coupling, each band edge is moved as the coupling moves it in r²SCAN.", "Excitons absorb light below this gap: by some tens of meV in a covalent semiconductor, by up to several tenths of an eV in an oxide, and by 1 to 4 eV where molecular ions or separate groups, such as NO₂⁻ or VO₄³⁻, hold them.", "The DFT code gives the quasiparticle levels, and our own scripts extrapolate them in plane waves and k-points and interpolate them onto a denser mesh of k-points.", "Coordinates of k are in the reciprocal axes of the conventional cell."], "caution": "Some of these results are doubtful; see the notes after them.", "structure": {"cell": {"a": 12.346, "b": 4.299, "c": 7.082, "beta": 123.71}, "sites": [["Ba", "4i", 0.3702, 0, 0.0214], ["Y", "4i", 0.1125, 0, 0.4132], ["O", "2a", 0, 0, 0], ["O", "4i", 0.1133, 0, 0.7265], ["O", "4i", 0.3442, 0, 0.6188]], "relaxed_in": "r²SCAN", "starting_structure": "a calculated one from the Alexandria database"}, "values": {"band_gap_eV": 4.84, "gap_type": "indirect", "valence_top_at": "zone-boundary point k = (1, 0, 0)", "conduction_bottom_at": "near k = (1, 0.33, 0)", "least_direct_gap_eV": 5.01, "least_direct_gap_at": "near k = (1, 0.31, 0)", "numerical_error_eV": 0.11, "quasiparticle_weight_at_valence_top": 0.76, "quasiparticle_weight_at_conduction_bottom": 0.84, "gap_between_the_same_states_in_r²SCAN_eV": 3.34, "gap_between_the_same_states_with_bare_exchange_eV": 12.5, "band_gap_with_spin_orbit_eV": 4.84, "least_direct_gap_with_spin_orbit_eV": 5.02}, "ground_state": {"method": "r²SCAN", "program": "dft", "energy_above_hull_meV_per_atom": 56, "band_gap_eV": 3.34, "magnetic_order": "none"}, "notes_on_the_results": {"notes": ["Those differ slightly, which adds to the error of any difference between the runs, and can by itself fail a check.", "On 48 k-points, with the screening and the empty bands cut off at 100 eV, G₀W₀'s gap is an unconverged 4.25 eV. Extrapolating the mesh, from 24 and 48 points, changes that by 0.00 eV. Extrapolating the basis, by runs with harder PAW files and cutoffs of up to 260 eV on a coarser mesh, and by a remainder that is fitted to higher cutoffs in small cells, changes it by +0.59 eV. The numerical error is about ±0.11 eV, mostly from the basis.", "Spin–orbit coupling changes r²SCAN's gap by under 0.02 eV.", "The remaining notes are on the crystal's structure and ground state.", "Another structure of this formula, one built by analogy in space group Pbam, lies 5 meV per atom below the crystal."]}, "run_times": {"this_property": ["G₀W₀@r²SCAN quasiparticle energies with their ground state, 2 runs (9 atoms, 391 bands, 100 eV screening cutoff): 9 s (4 k-points) and 31 s (24 k-points) on 4 vCPUs (AMD EPYC).", "G₀W₀@r²SCAN quasiparticle energies with their ground state (9 atoms, 48 k-points, 391 bands, 100 eV screening cutoff): 20 s on 16 vCPUs (AMD EPYC).", "G₀W₀@r²SCAN quasiparticle energies with their ground state, 3 runs (9 atoms, 4 k-points): from 64 s (418 bands, 105 eV screening cutoff) to 13 min (1,524 bands, 260 eV screening cutoff) on 4 vCPUs (AMD EPYC), summing to 17 min.", "r²SCAN single point with band energies (9 atoms, 72 k-points, bands at 11 k-points): 7 s on 4 vCPUs (AMD EPYC).", "r²SCAN+SOC single point with band energies (9 atoms, 72 k-points, with a search for the band edges over many further k-points): 9 s on 16 vCPUs (AMD EPYC).", "Together these used 77 vCPU-minutes."]}}